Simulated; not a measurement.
{"material": "amorphous SiO₂/largely crystalline HfO₂ with an oxide layer of 75% V and 25% Ta", "family": "dipole layers between amorphous silica and largely crystalline hafnia", "design": {"dopant": "Ta", "codopant": "V", "share": 75}, "added_cations_1e14_per_cm2": {"Ta": 1.81, "V": 5.44}, "method": "Learned potentials made this structure. NEP89 quenched the two films, and PET-MAD relaxed them, and then, with every mass set to 25 u, melted the middle of the stack at 5000 K, held it at 3200 K for 4.5 ps, cooled it to 1400 K in 9 ps and then to 100 K, and relaxed it. r²SCAN at 500 eV (PAW, Γ point, dipole correction) then relaxed it for up to 12 steps, towards 0.12 eV/Å. Atoms tagged 0 stayed where the potentials put them, and those tagged 2 moved as one body. The undoped stacks' and crystalline oxides' values were calculated beforehand in the DFT code, with the same PAW files. A threshold shift is the vacuum step of a blank, which is the same stack with a layer of HfO₂, less this stack's.", "check_against_measurements": "This method missed its check: for six elements, differences between mean shifts were 0.32 V off, where 0.25 was allowed and predicting no change gives 0.44. That supports a large change's direction, and not its size. The other quantities are unchecked. No measured shift was compared for V.", "limits": "There is no silicon channel, gate metal or fixed charge, and the layer was put at the interface by hand. The potentials have no explicit long-range electrostatics. PET-MAD's energies favour large dipoles more than r²SCAN's do, so it probably exaggerates differences between layers. The slab's free faces can set its gap. The melt's height is fixed by an assumed volume for each oxide, which the added thickness mostly repeats.", "note": "This is one small glass. Its step scatters from glass to glass by 0.6 to 1.2 V, depending on the layer, so only the mean of many is a prediction. A state's shares are as the DFT code divides it among the atoms, and another division would give other shares.", "zero_of_the_shifts": "The blank only adds HfO₂ to HfO₂, which should shift nothing, yet its vacuum step lies 0.26 ± 0.05 V from that of the stack with no layer, for an unknown cause. So the zero of these shifts is unsure by about that much, and those from the blank were mostly more negative than the measured ones.", "threshold_shift_of_all_cells_V": {"mean": -0.383, "standard_error": 0.068, "cells": 124, "mean_from_the_stack_with_no_layer": -0.123}, "left_out_of_the_mean_because": "the gap was under 0.2 eV", "r2SCAN": {"vacuum_step_hafnia_less_silica_eV": -2.535, "slab_gap_eV": 0.04, "highest_filled_state_shares": {"Si": 0.06, "O": 0.94, "Hf": 0.0, "Ta": 0.0, "V": 0.0}, "lowest_empty_state_shares": {"Si": 0.0, "O": 0.24, "Hf": 0.03, "Ta": 0.0, "V": 0.74}, "threshold_shift_V": 0.23, "largest_force_left_eV_per_angstrom": 1.312, "dopants": {"Ta": {"effective_coordination_number": 4.46, "oxygen_bond_angstrom": 1.905, "share_of_its_oxygens_on_Si": 0.2, "share_of_its_oxygens_on_Hf": 0.4}, "V": {"effective_coordination_number": 4.03, "oxygen_bond_angstrom": 1.723, "share_of_its_oxygens_on_Si": 0.25, "share_of_its_oxygens_on_Hf": 0.46}}, "Si_O_Si_bridges": 43, "oxygens_on_one_Si": 10, "O_O_bonds": 0}, "structure_from_the_learned_potentials": {"cell_angstrom": [10.5, 10.5, 30.0], "elements": "Si O Si Si Si O O Si O O Si O O O O O Si O Si O O O O Si O Si Si O O O O Si O O O Si Si Si O O O Si Si Si Si O Si O O O O O O Si O O Si O O O O O O O O O Si O O Si O O Hf Hf O O O O Hf O Hf O O O O O O O Hf O O O O Hf Hf O O O Hf Hf O O Hf Hf O O O Hf O O O O O O O Hf Hf O Hf O O O O O O O O Hf O Hf O Hf Hf O O Hf O Hf O Hf O Hf Hf O O O Ta O O O V O V O O O O O O O V V O O O O O O O V V Ta", "tags": "0001010000011000011101010110001101000011101101101010110000110100111010112122212111221112112122221221222122112211222122111122111212112112212211111111111111111111111111111111", "positions_angstrom": [[4.517, 4.554, 6.23], [3.075, 4.313, 6.923], [4.161, 9.939, 6.247], [7.401, 7.438, 12.072], [8.043, 7.101, 6.312], [4.241, 0.633, 10.27], [4.951, 3.144, 5.573], [3.866, 0.668, 8.728], [1.1, 3.578, 8.59], [8.564, 9.489, 8.678], [5.426, 1.963, 6.59], [7.716, 0.153, 10.977], [0.079, 2.417, 13.104], [9.339, 2.092, 8.318], [1.422, 2.11, 6.482], [8.844, 5.83, 5.716], [1.598, 0.598, 7.063], [6.413, 8.635, 12.578], [3.452, 0.664, 11.657], [8.133, 7.972, 10.757], [9.036, 8.365, 6.374], [3.091, 0.158, 17.419], [6.899, 2.22, 7.156], [9.447, 5.767, 13.66], [2.257, 0.732, 8.542], [5.004, 5.987, 11.175], [8.576, 9.53, 10.307], [7.51, 6.721, 7.81], [4.508, 1.939, 7.944], [8.569, 0.456, 6.421], [10.102, 4.958, 12.459], [0.727, 9.865, 11.872], [5.689, 4.797, 7.337], [1.668, 1.023, 14.92], [2.621, 10.382, 6.028], [6.006, 6.187, 8.109], [9.541, 4.578, 6.432], [8.461, 1.982, 6.937], [6.41, 6.156, 11.95], [5.446, 6.114, 9.628], [10.19, 9.617, 10.712], [9.264, 9.726, 7.211], [3.365, 3.628, 12.389], [3.114, 7.712, 15.728], [1.624, 3.633, 7.037], [1.852, 0.501, 11.51], [0.193, 1.181, 14.155], [5.227, 0.574, 5.775], [4.336, 4.548, 11.472], [0.638, 4.596, 6.172], [1.864, 3.771, 11.79], [5.017, 7.252, 7.388], [1.623, 8.488, 12.074], [3.141, 8.303, 12.521], [9.304, 4.631, 8.065], [4.519, 5.859, 5.239], [5.155, 7.275, 5.762], [0.322, 10.137, 7.256], [3.706, 2.445, 16.049], [3.933, 7.144, 11.734], [6.736, 7.377, 5.378], [4.008, 8.139, 17.039], [4.384, 8.617, 5.34], [4.37, 9.854, 7.886], [8.477, 6.967, 13.199], [9.989, 3.329, 10.561], [0.265, 3.567, 11.97], [8.979, 3.137, 5.915], [3.263, 8.264, 14.168], [10.008, 3.449, 8.95], [3.797, 2.048, 12.396], [7.86, 10.478, 17.283], [3.689, 3.072, 23.241], [2.077, 6.889, 20.537], [8.932, 1.661, 22.756], [3.691, 1.7, 24.715], [1.942, 4.19, 22.939], [3.425, 0.439, 20.243], [0.19, 3.076, 23.236], [7.189, 2.774, 21.072], [5.298, 1.563, 20.609], [10.403, 0.226, 17.875], [5.437, 1.662, 22.755], [3.687, 6.96, 24.686], [8.499, 2.12, 19.054], [5.548, 7.644, 15.012], [10.492, 3.006, 17.492], [1.944, 9.447, 22.927], [5.587, 6.707, 20.597], [3.864, 5.592, 20.744], [7.189, 4.521, 24.76], [0.077, 6.023, 17.09], [3.686, 4.518, 24.761], [0.192, 8.33, 23.207], [5.437, 5.668, 24.325], [8.938, 4.187, 22.944], [0.24, 8.043, 21.09], [3.695, 9.756, 24.745], [8.942, 0.406, 24.333], [0.053, 9.199, 19.264], [5.437, 4.188, 22.949], [0.191, 4.52, 24.754], [7.192, 8.327, 23.212], [3.762, 4.252, 19.243], [0.188, 6.96, 24.679], [5.435, 6.915, 22.733], [3.689, 2.842, 21.112], [9.15, 6.468, 20.547], [5.446, 9.445, 22.93], [1.942, 6.92, 22.729], [9.589, 1.346, 15.325], [5.414, 2.96, 19.171], [7.186, 1.702, 24.717], [0.194, 9.758, 24.745], [0.191, 1.701, 24.706], [9.034, 1.291, 20.758], [3.693, 8.328, 23.209], [7.186, 6.96, 24.688], [7.299, 3.919, 19.326], [3.736, 8.153, 20.984], [8.578, 9.967, 19.676], [7.116, 9.797, 14.905], [8.933, 6.916, 22.73], [7.196, 9.757, 24.751], [0.058, 2.706, 21.11], [0.459, 5.527, 20.547], [4.125, 4.581, 17.243], [1.941, 5.668, 24.318], [1.956, 8.483, 19.11], [7.187, 3.074, 23.242], [2.023, 3.156, 19.173], [5.334, 6.392, 16.885], [8.939, 5.668, 24.32], [9.416, 8.438, 16.067], [7.267, 5.503, 20.763], [5.444, 0.406, 24.334], [1.945, 1.664, 22.754], [0.546, 4.61, 18.622], [8.942, 9.445, 22.928], [1.945, 0.406, 24.331], [9.055, 4.879, 19.089], [1.859, 1.752, 20.649], [3.834, 9.361, 18.986], [5.582, 8.253, 19.264], [4.397, 0.052, 15.022], [6.925, 0.226, 21.234], [9.329, 1.638, 17.232], [9.362, 7.631, 18.98], [3.976, 9.767, 12.427], [6.856, 2.846, 14.403], [3.225, 4.251, 15.689], [2.272, 5.736, 18.8], [7.795, 9.112, 16.366], [7.76, 3.126, 16.991], [5.764, 5.58, 18.768], [7.214, 8.111, 21.068], [6.279, 5.153, 15.726], [8.842, 4.798, 14.782], [1.603, 8.145, 16.13], [6.937, 7.884, 17.094], [0.143, 7.23, 15.979], [6.939, 9.564, 19.978], [0.375, 0.291, 20.547], [0.198, 6.564, 14.406], [5.673, 0.105, 19.151], [3.496, 6.164, 15.615], [3.484, 4.11, 13.929], [0.053, 10.305, 13.29], [1.677, 4.2, 15.973], [7.431, 3.897, 15.436], [3.155, 0.883, 15.887], [5.523, 9.183, 14.123]]}, "structure_after_r2SCAN": {"cell_angstrom": [10.5, 10.5, 30.0], "elements": "Si O Si Si Si O O Si O O Si O O O O O Si O Si O O O O Si O Si Si O O O O Si O O O Si Si Si O O O Si Si Si Si O Si O O O O O O Si O O Si O O O O O O O O O Si O O Si O O Hf Hf O O O O Hf O Hf O O O O O O O Hf O O O O Hf Hf O O O Hf Hf O O Hf Hf O O O Hf O O O O O O O Hf Hf O Hf O O O O O O O O Hf O Hf O Hf Hf O O Hf O Hf O Hf O Hf Hf O O O Ta O O O V O V O O O O O O O V V O O O O O O O V V Ta", "tags": "0001010000011000011101010110001101000011101101101010110000110100111010112122212111221112112122221221222122112211222122111122111212112112212211111111111111111111111111111111", "positions_angstrom": [[4.517, 4.554, 6.23], [3.075, 4.313, 6.923], [4.161, 9.939, 6.247], [7.524, 7.503, 12.037], [8.043, 7.101, 6.312], [4.299, 0.726, 10.254], [4.951, 3.144, 5.573], [3.866, 0.668, 8.728], [1.1, 3.578, 8.59], [8.564, 9.489, 8.678], [5.426, 1.963, 6.59], [7.938, 0.172, 11.073], [0.228, 2.529, 13.062], [9.339, 2.092, 8.318], [1.422, 2.11, 6.482], [8.844, 5.83, 5.716], [1.598, 0.598, 7.063], [6.582, 8.726, 12.58], [3.55, 0.763, 11.658], [8.255, 8.002, 10.722], [9.036, 8.365, 6.374], [3.208, 0.351, 17.283], [6.899, 2.22, 7.156], [9.579, 5.797, 13.539], [2.257, 0.732, 8.542], [5.096, 6.048, 11.205], [8.705, 9.567, 10.301], [7.51, 6.721, 7.81], [4.508, 1.939, 7.944], [8.569, 0.456, 6.421], [10.411, 5.11, 12.359], [0.841, 9.916, 11.83], [5.689, 4.797, 7.337], [1.884, 1.12, 14.762], [2.621, 10.382, 6.028], [6.006, 6.187, 8.109], [9.541, 4.578, 6.432], [8.461, 1.982, 6.937], [6.515, 6.239, 11.943], [5.468, 6.127, 9.64], [10.345, 9.597, 10.65], [9.264, 9.726, 7.211], [3.417, 3.694, 12.415], [3.27, 7.85, 15.713], [1.624, 3.633, 7.037], [1.959, 0.566, 11.496], [0.367, 1.266, 14.072], [5.227, 0.574, 5.775], [4.45, 4.626, 11.598], [0.638, 4.596, 6.172], [2.001, 3.745, 11.614], [5.017, 7.252, 7.388], [1.765, 8.572, 12.115], [3.293, 8.419, 12.532], [9.304, 4.631, 8.065], [4.519, 5.859, 5.239], [5.155, 7.275, 5.762], [0.322, 10.137, 7.256], [3.755, 2.683, 16.036], [4.058, 7.231, 11.769], [6.736, 7.377, 5.378], [4.128, 8.314, 17.018], [4.384, 8.617, 5.34], [4.37, 9.854, 7.886], [8.609, 7.015, 13.145], [9.998, 3.374, 10.564], [0.407, 3.634, 11.88], [8.979, 3.137, 5.915], [3.443, 8.453, 14.182], [10.008, 3.449, 8.95], [3.891, 2.12, 12.454], [7.99, 10.62, 17.377], [3.766, 3.528, 23.203], [2.144, 7.287, 20.487], [9.009, 2.117, 22.718], [3.768, 2.156, 24.678], [2.019, 4.646, 22.901], [3.486, 0.859, 20.159], [0.267, 3.532, 23.199], [7.327, 3.245, 21.091], [5.32, 1.943, 20.555], [10.521, 0.597, 17.866], [5.514, 2.118, 22.717], [3.764, 7.416, 24.648], [8.469, 2.557, 18.935], [5.764, 7.818, 14.997], [10.41, 3.404, 17.408], [2.021, 9.903, 22.889], [5.63, 7.189, 20.574], [3.91, 6.034, 20.716], [7.266, 4.977, 24.722], [-0.01, 6.315, 17.126], [3.763, 4.974, 24.724], [0.27, 8.786, 23.17], [5.514, 6.124, 24.287], [9.015, 4.643, 22.907], [0.317, 8.463, 21.067], [3.772, 10.212, 24.708], [9.019, 0.862, 24.295], [0.144, 9.63, 19.257], [5.514, 4.644, 22.911], [0.268, 4.976, 24.716], [7.269, 8.783, 23.174], [3.806, 4.646, 19.243], [0.266, 7.416, 24.641], [5.512, 7.371, 22.695], [3.739, 3.272, 21.071], [9.234, 6.925, 20.529], [5.524, 9.901, 22.892], [2.019, 7.376, 22.691], [9.849, 1.44, 15.305], [5.503, 3.382, 19.2], [7.264, 2.158, 24.679], [0.271, 10.214, 24.708], [0.268, 2.157, 24.668], [9.066, 1.792, 20.677], [3.77, 8.784, 23.171], [7.264, 7.416, 24.65], [7.315, 4.434, 19.456], [3.837, 8.584, 20.929], [8.708, 10.417, 19.747], [7.24, 10.012, 14.934], [9.01, 7.372, 22.692], [7.273, 10.213, 24.713], [0.126, 3.182, 21.032], [0.528, 5.957, 20.508], [4.269, 4.832, 17.241], [2.018, 6.124, 24.28], [2.042, 8.876, 19.08], [7.264, 3.53, 23.204], [2.084, 3.511, 19.107], [5.538, 6.614, 16.848], [9.016, 6.124, 24.282], [9.575, 8.707, 15.966], [7.324, 5.995, 20.829], [5.521, 0.862, 24.296], [2.022, 2.12, 22.716], [0.58, 4.933, 18.614], [9.019, 9.901, 22.89], [2.022, 0.862, 24.293], [9.093, 5.285, 19.13], [1.908, 2.156, 20.619], [3.929, 9.739, 18.926], [5.699, 8.688, 19.19], [4.609, 0.295, 14.944], [6.974, 0.714, 21.147], [9.381, 1.928, 17.126], [9.42, 8.08, 18.96], [4.12, 9.874, 12.402], [6.359, 3.438, 14.033], [3.287, 4.487, 15.729], [2.31, 6.087, 18.758], [7.947, 9.314, 16.377], [7.731, 2.755, 16.358], [5.81, 5.971, 18.825], [7.267, 8.593, 21.035], [6.686, 5.308, 16.006], [8.867, 4.679, 14.448], [1.738, 8.163, 16.093], [7.124, 8.053, 17.09], [0.2, 7.412, 15.94], [7.032, 10.018, 19.886], [0.45, 0.736, 20.537], [0.22, 6.574, 14.456], [5.722, 0.536, 19.073], [3.753, 6.331, 15.494], [3.266, 4.217, 13.945], [0.158, 10.391, 13.233], [1.798, 4.594, 16.223], [7.4, 3.951, 15.152], [3.329, 1.094, 15.763], [5.694, 9.344, 14.081]]}, "run_times": ["melt and quench of 2 cells with the learned potential PET-MAD, 64 runs (172 atoms): 4,335 to 5,712 s each on 4 vCPUs (AMD EPYC).", "r²SCAN relaxation, 128 runs (172 atoms): 114 to 1,247 s each on 16 vCPUs (AMD EPYC, Intel Xeon).", "HSE06 single point, 4 runs (172 atoms): 740 to 2,369 s each on 16 vCPUs (AMD EPYC, Intel Xeon)."]}